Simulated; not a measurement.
{"formula": "Ba3MnTi2O9", "space_group": "P-3m1", "property": "electric field gradients and quadrupole couplings", "method": {"name": "r²SCAN+U (U = 1.7 eV on Mn and 1.4 eV on Ti)", "program": "dft", "known_error": "In our tests on 74 crystals, none a known magnet or with a U, 83 quadrupole couplings lay typically 10% from the measured ones, but small ones can be far off, and in four salts with nearly degenerate d orbitals Fe's Mössbauer splittings were mostly 1.6 to 3 times too large."}, "notes": ["The gradients are for atoms at rest. Vzz is the tensor's principal value of largest size. A coupling is the size of eQVzz/h, for the isotope's tabulated quadrupole moment Q (Stone, IAEA, INDC(NDS)-0833, 2021). A site's number counts its element's sites in the structure's order.", "The gradients are those of the magnetic state, whose order, uneven filling of the orbitals or slight distortion can give a site a gradient or an asymmetry that the structure's symmetry forbids. Where it makes a site's atoms differ, the largest is given. An NQR line leaves out the hyperfine field of that order, which would split it.", "The remaining notes are on the crystal's structure and ground state.", "In our tests on oxides, the gap in r²SCAN with a U missed measured ones by 0.5 eV on average, and was about as often too wide as too narrow.", "r²SCAN+U can choose the wrong magnetic order, or give one to a crystal that really has none."], "values": {"sites": {"Ba1": {"Vzz_1e21_V_per_m2": -1.13, "asymmetry": 0.01, "isotope": "137Ba", "quadrupole_coupling_size_MHz": 6.44, "highest_NQR_line_MHz": 3.22}, "Ba2": {"Vzz_1e21_V_per_m2": 0.6, "asymmetry": 0.01, "isotope": "137Ba", "quadrupole_coupling_size_MHz": 3.41, "highest_NQR_line_MHz": 1.7}, "Mn": {"Vzz_1e21_V_per_m2": 0.04, "asymmetry": 0.64, "Vzz_axis": "at 46° to its shortest bond (to O)", "isotope": "55Mn", "quadrupole_coupling_size_MHz": 0.321, "highest_NQR_line_MHz": 0.09}, "Ti": {"Vzz_1e21_V_per_m2": -0.04, "asymmetry": 0.04, "isotope": "49Ti", "quadrupole_coupling_size_MHz": 0.237, "highest_NQR_line_MHz": 0.051}, "O1": {"Vzz_1e21_V_per_m2": 3.96, "asymmetry": 0.01, "isotope": "17O", "quadrupole_coupling_size_MHz": 2.45, "highest_NQR_line_MHz": 0.735}, "O2": {"Vzz_1e21_V_per_m2": 8.62, "asymmetry": 0.0, "isotope": "17O", "quadrupole_coupling_size_MHz": 5.33, "highest_NQR_line_MHz": 1.6}}}, "structure": {"cell": {"a": 5.607, "c": 6.868}, "sites": [["Ba", "1a", 0, 0, 0], ["Ba", "2d", "1/3", "2/3", 0.3359], ["Mn", "1b", 0, 0, 0.5], ["Ti", "2d", "1/3", "2/3", 0.8313], ["O", "3e", 0.5, 0, 0], ["O", "6i", 0.1643, 0.8357, 0.6641]], "relaxed_in": "r²SCAN+U (U = 1.7 eV on Mn and 1.4 eV on Ti)", "starting_structure": "a calculated one from the Alexandria database"}, "ground_state": {"method": "r²SCAN+U", "program": "dft", "energy_above_hull_meV_per_atom": 43, "magnetic_order": "antiferromagnetic"}, "notes_on_the_results": {"notes": ["By Löwdin's projections, Mn's d orbitals hold 4.96 electrons, and dxy + dx²−y² − (dxz + dyz)/2 − dz² is 0.00, with z along the axis of Vzz. These counts move charge from anions to cations, so they compare only between sites with like neighbours, and to about 0.03 electron. A positive imbalance makes Vzz more positive, but uneven p orbitals, which aren't counted, often outweigh it."]}, "run_times": {"this_property": ["r²SCAN+U single point with electric field gradients (30 atoms, 144 k-points, spin-polarised): 55 s on 16 vCPUs (AMD EPYC).", "r²SCAN+U single point (30 atoms, 144 k-points, spin-polarised): 77 s on 16 vCPUs (AMD EPYC).", "Together these used 35 vCPU-minutes."]}}